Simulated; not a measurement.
{"formula": "LaAlO3", "space_group": "Cmcm", "property": "point defect", "of": {"defect": "O vacancy", "site": ["O", "8f", 0, 0.3118, 0.0911]}, "method": {"name": "HSE06 supercell at one k-point, with the atoms held where r²SCAN left them after a search in PBEsol, and corrected for its size", "program": "VASP 6.6.1, with our DFT code for the band gap and the permittivities, and pydefect 0.10.1 for the correction", "known_error": "Seven anion vacancies' levels were 0.5 eV from measured ones on average."}, "notes": ["The remaining notes are on the crystal's structure and ground state.", "The gap in r²SCAN is typically 20 to 30% too narrow, by our tests."], "caution": "Some of these results are doubtful; see the notes after them.", "values": {"host_band_gap_eV": 6.08, "stable_charges": [2, 1, 0, -1], "transition_levels": [{"charges": "+2/+1", "above_valence_band_eV": 2.83, "below_conduction_band_eV": 3.26}, {"charges": "+1/0", "above_valence_band_eV": 3.78, "below_conduction_band_eV": 2.3}, {"charges": "0/-1", "above_valence_band_eV": 5.82, "below_conduction_band_eV": 0.27}]}, "structure": {"cell": {"a": 12.304, "b": 7.095, "c": 10.177}, "sites": [["La", "4a", 0, 0, 0], ["La", "8e", 0.3292, 0, 0], ["Al", "4c", 0, 0.406, 0.25], ["Al", "8g", 0.1289, 0.7944, 0.25], ["O", "4c", 0, 0.9042, 0.25], ["O", "8f", 0, 0.3118, 0.0911], ["O", "8g", 0.1191, 0.5458, 0.25], ["O", "16h", 0.1773, 0.1565, 0.5936]], "relaxed_in": "r²SCAN", "starting_structure": "a calculated one from the Alexandria database"}, "ground_state": {"method": "r²SCAN", "program": "our DFT code", "energy_above_hull_meV_per_atom": 50, "magnetic_order": "none"}, "notes_on_the_results": {"notes": ["Charges from +2 to −2 were calculated, in a supercell of 90 atoms whose images lie 10.2 Å apart. There, at one mean-value k-point, away from Γ, VASP relaxed eleven defect structures with PBEsol, and then, with r²SCAN, the best at each charge that the defect held. A relaxation stops, often at its first step in the second functional, once it is predicted to gain under 4 meV more in the first or 8 meV in the second, and that gain is counted. One that runs out of steps may have up to 50 meV left. The size correction (after Kumagai and Oba) uses a static permittivity of 10.8 to 15.0 by axis. Of three sites it is on the one that is lowest at a charge of +2, by 0.39 and 0.39 eV in PBEsol. Its other charges were started only there, and on another site its levels may differ. Of the four sites that O has, only three were calculated.", "VASP then ran HSE06 on five of the defect's structures and on the perfect cell, with the atoms held. Those are the states that were stable in r²SCAN or might become so, and the hybrid hasn't tested any other charge. The valence-band top is the perfect cell's highest level, moved by r²SCAN's step from its k-point to the true top, and the gap of 6.1 eV is HSE06's by our DFT code.", "As the Fermi level rises through the gap, the defect's charge goes from +2 to +1, then 0, then −1. (+2/+1) lies 2.83 eV above the valence-band top and 3.26 eV below the conduction-band bottom. (+1/0) lies 3.78 eV above the valence-band top and 2.30 eV below the conduction-band bottom. (0/−1) lies 5.82 eV above the valence-band top and 0.27 eV below the conduction-band bottom.", "Counting from the valence-band top, the study from r²SCAN's energies, in the same gap, has (+2/+1) at 2.69 eV; (+1/0) at 3.81 eV; (0/−1) at 5.68 eV; (−1/−2) at 6.03 eV.", "At a charge of +2, its nearest Al (at first 1.75 Å away) moves about 0.4 Å outwards. At a charge of +1, with one unpaired electron and 35% of the atoms' spin on one Al, its nearest Al (at first 1.75 Å away) moves about 0.05 Å outwards. At a charge of 0, its nearest Al (at first 1.75 Å away) moves about 0.1 Å inwards. At a charge of −1, with one unpaired electron and 77% of the atoms' spin on three La, its nearest Al (at first 1.75 Å away) moves about 0.1 Å inwards.", "Much of the conduction-band bottom lies on La, whose 4f levels r²SCAN misplaces, so the defect's levels are less sure than usual.", "HSE06 often makes so wide a gap too narrow, by a few tenths of an eV or, in the widest, by over 2 eV, so levels may lie further from one edge or both than is given, and one just inside the true gap may be missed.", "The remaining notes are on the crystal's structure and ground state.", "The crystal lies 50 meV per atom above another structure of this formula, a measured one (COD 1521190) in space group R-3c."]}, "run_times": {"this_property": ["Our DFT code, r²SCAN single point (30 atoms, 24 k-points): 14 s on 4 vCPUs (AMD EPYC).", "Our DFT code, HSE06 single point with band energies (30 atoms, 18 k-points, bands at 1 k-point): 3.4 min on 16 vCPUs (AMD EPYC).", "Our DFT code, r²SCAN single point with band energies (30 atoms, 48 k-points, bands at 4 k-points): 19 s on 4 vCPUs (AMD EPYC).", "Our DFT code, r²SCAN DFPT Γ-point phonons, permittivity and Born charges with their ground state (30 atoms, 24 k-points, further k-points of its own for the field's response): 66 s on 16 vCPUs (AMD EPYC).", "pydefect, finite-size charge corrections, 18 runs: 2 to 3 s each on 4 vCPUs (AMD EPYC), summing to 47 s.", "Its runs, timed or not, include those on the perfect crystal, and the semilocal search for the defect's structures."]}}